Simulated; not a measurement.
{"series": "the step H in the O vacancy → the vacancy + H on a nearby anion, in a cell of charge +1, at the O vacancy of amorphous SiO₂ in a stack of Hf₀.₅Zr₀.₅O₂/SiO₂ on Si(001), by its depth at interface 2, the first interface of SiO₂ with Hf₀.₅Zr₀.₅O₂", "what_changes": "its depth, and with it the local bonds and strain, which differ from site to site", "about": "These values are gathered from the members' own records, and the series may have further members that aren't given here. A pair of members is compared in the methods that have both. The methods disagree on it if two put it in opposite orders, each by more than any stated margin, and it's otherwise too close to tell if one is within that margin. Signs are counted likewise. A percentage is null where the mean size is within the margin. Agreement between methods doesn't show that they're right.", "quantities": [{"quantity": "the barrier from the start, in eV", "methods_and_checks": ["Plane-wave PAW DFT, with waves that fade out about a cutoff of 510 eV and end at 561, the one k-point (¼, ¼, ¼) and 0.01 eV of Gaussian smearing. A learned potential proposed each route, and r²SCAN and HSE06 each relaxed its ends and its elastic band, unless a member's note says otherwise. The other hybrids are single points on HSE06's path, and the other functionals on r²SCAN's. Each member has its own lowest route, so the partner atoms can differ, as well as what the series changes. A route has a start and an end. Each is this route's own local minimum, with the reactants or the products side by side, and their lowest form can lie well under it. Against 10 measured activation energies of H₂'s reaction with dangling bonds and of the H's loss, with zero-point terms, HSE06 was 0.35 eV off on average (16% of their size). That missed our marks, but beat predicting no change between like cases. The others' mean misses were: HISS 0.36 eV (17%), r²SCAN 0.39 eV (18%). At the Si and Ge of a channel, its barriers counted from H₂ in the gas were on average 0.33 eV too low (21%), and its energies to free an H atom 0.48 eV too high (18%). Some of the measured barriers count from H₂ dissolved in the oxide, which could move that first error by 0.1 eV (6%) either way. Those are all in Si, SiGe, SiC or SiO₂, and no other material's, passivant's or step's energy was checked."], "members": [{"member": "at a depth of 0.1 Å (O259, which was bonded to one Hf, one Si and one Zr)", "note": "In r²SCAN another route's end, with the products placed otherwise, lies 0.44 eV under this one's, so the barrier from there is that much higher.", "HSE06": 2.15, "HISS": 2.36, "r²SCAN": 2.16}, {"member": "at a depth of 0.9 Å (O190, which was bonded to one Si and one Zr)", "note": "The two paths differ in whether Hf253–O259 and O244–Hf253 change, so some of the functionals' spread may come from that.", "HSE06": 2.88, "HISS": 3.12, "r²SCAN": 2.93}], "agreement": {"margin": 0.05, "all methods": {"on_each_member's_sign": {"agree": 2, "disagree": 0}, "on_each_pair's_order": {"agree": 1, "disagree": 0}}, "HISS against HSE06": {"on_each_member's_sign": {"agree": 2, "disagree": 0}, "on_each_pair's_order": {"agree": 1, "disagree": 0}, "mean_difference": 0.225, "mean_absolute_difference_as_percent_of_the_mean_size": 8.9, "mean_absolute_difference_in_changes_between_members_as_percent_of_their_mean_size": 4.1}, "r²SCAN against HSE06": {"on_each_member's_sign": {"agree": 2, "disagree": 0}, "on_each_pair's_order": {"agree": 1, "disagree": 0}, "mean_difference": 0.03, "mean_absolute_difference_as_percent_of_the_mean_size": 1.2, "mean_absolute_difference_in_changes_between_members_as_percent_of_their_mean_size": 5.5}}}, {"quantity": "the reverse barrier, in eV", "methods_and_checks": ["Plane-wave PAW DFT, with waves that fade out about a cutoff of 510 eV and end at 561, the one k-point (¼, ¼, ¼) and 0.01 eV of Gaussian smearing. A learned potential proposed each route, and r²SCAN and HSE06 each relaxed its ends and its elastic band, unless a member's note says otherwise. The other hybrids are single points on HSE06's path, and the other functionals on r²SCAN's. Each member has its own lowest route, so the partner atoms can differ, as well as what the series changes. A route has a start and an end. Each is this route's own local minimum, with the reactants or the products side by side, and their lowest form can lie well under it. Against 10 measured activation energies of H₂'s reaction with dangling bonds and of the H's loss, with zero-point terms, HSE06 was 0.35 eV off on average (16% of their size). That missed our marks, but beat predicting no change between like cases. The others' mean misses were: HISS 0.36 eV (17%), r²SCAN 0.39 eV (18%). At the Si and Ge of a channel, its barriers counted from H₂ in the gas were on average 0.33 eV too low (21%), and its energies to free an H atom 0.48 eV too high (18%). Some of the measured barriers count from H₂ dissolved in the oxide, which could move that first error by 0.1 eV (6%) either way. Those are all in Si, SiGe, SiC or SiO₂, and no other material's, passivant's or step's energy was checked."], "members": [{"member": "at a depth of 0.1 Å (O259, which was bonded to one Hf, one Si and one Zr)", "note": "In r²SCAN another route's end, with the products placed otherwise, lies 0.44 eV under this one's, so the barrier from there is that much higher.", "HSE06": 0.16, "HISS": 0.19, "r²SCAN": 0.09}, {"member": "at a depth of 0.9 Å (O190, which was bonded to one Si and one Zr)", "note": "The two paths differ in whether Hf253–O259 and O244–Hf253 change, so some of the functionals' spread may come from that.", "HSE06": 0.74, "HISS": 0.81, "r²SCAN": 0.77}], "agreement": {"margin": 0.05, "all methods": {"on_each_member's_sign": {"agree": 2, "disagree": 0}, "on_each_pair's_order": {"agree": 1, "disagree": 0}}, "HISS against HSE06": {"on_each_member's_sign": {"agree": 2, "disagree": 0}, "on_each_pair's_order": {"agree": 1, "disagree": 0}, "mean_difference": 0.05, "mean_absolute_difference_as_percent_of_the_mean_size": 11.1, "mean_absolute_difference_in_changes_between_members_as_percent_of_their_mean_size": 6.9}, "r²SCAN against HSE06": {"on_each_member's_sign": {"agree": 2, "disagree": 0}, "on_each_pair's_order": {"agree": 1, "disagree": 0}, "mean_difference": -0.02, "mean_absolute_difference_as_percent_of_the_mean_size": 11.1, "mean_absolute_difference_in_changes_between_members_as_percent_of_their_mean_size": 17.2}}}, {"quantity": "the reaction energy, in eV", "methods_and_checks": ["Plane-wave PAW DFT, with waves that fade out about a cutoff of 510 eV and end at 561, the one k-point (¼, ¼, ¼) and 0.01 eV of Gaussian smearing. A learned potential proposed each route, and r²SCAN and HSE06 each relaxed its ends and its elastic band, unless a member's note says otherwise. The other hybrids are single points on HSE06's path, and the other functionals on r²SCAN's. Each member has its own lowest route, so the partner atoms can differ, as well as what the series changes. A route has a start and an end. Each is this route's own local minimum, with the reactants or the products side by side, and their lowest form can lie well under it. Against 10 measured activation energies of H₂'s reaction with dangling bonds and of the H's loss, with zero-point terms, HSE06 was 0.35 eV off on average (16% of their size). That missed our marks, but beat predicting no change between like cases. The others' mean misses were: HISS 0.36 eV (17%), r²SCAN 0.39 eV (18%). At the Si and Ge of a channel, its barriers counted from H₂ in the gas were on average 0.33 eV too low (21%), and its energies to free an H atom 0.48 eV too high (18%). Some of the measured barriers count from H₂ dissolved in the oxide, which could move that first error by 0.1 eV (6%) either way. Those are all in Si, SiGe, SiC or SiO₂, and no other material's, passivant's or step's energy was checked."], "members": [{"member": "at a depth of 0.1 Å (O259, which was bonded to one Hf, one Si and one Zr)", "note": "In r²SCAN another route's end, with the products placed otherwise, lies 0.44 eV under this one's, so the barrier from there is that much higher.", "HSE06": 1.99, "HISS": 2.17, "r²SCAN": 2.07}, {"member": "at a depth of 0.9 Å (O190, which was bonded to one Si and one Zr)", "note": "The two paths differ in whether Hf253–O259 and O244–Hf253 change, so some of the functionals' spread may come from that.", "HSE06": 2.14, "HISS": 2.31, "r²SCAN": 2.16}], "agreement": {"margin": 0.05, "all methods": {"on_each_member's_sign": {"agree": 2, "disagree": 0}, "on_each_pair's_order": {"agree": 1, "disagree": 0}}, "HISS against HSE06": {"on_each_member's_sign": {"agree": 2, "disagree": 0}, "on_each_pair's_order": {"agree": 1, "disagree": 0}, "mean_difference": 0.175, "mean_absolute_difference_as_percent_of_the_mean_size": 8.5, "mean_absolute_difference_in_changes_between_members_as_percent_of_their_mean_size": 6.7}, "r²SCAN against HSE06": {"on_each_member's_sign": {"agree": 2, "disagree": 0}, "on_each_pair's_order": {"agree": 1, "disagree": 0}, "mean_difference": 0.05, "mean_absolute_difference_as_percent_of_the_mean_size": 2.4, "mean_absolute_difference_in_changes_between_members_as_percent_of_their_mean_size": 40.0}}}]}